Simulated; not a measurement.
{"formula": "La2Pd4Zn3Ge", "space_group": "P-4m2", "property": "plasma frequency and Fermi velocity", "method": {"name": "r²SCAN", "program": "The DFT code and BoltzTraP2 26.3.1", "known_error": "In our tests on 28 metals, its plasma frequencies missed the measured ones by 13% in the median and were mostly too high, most of all in the magnets Fe and FeSn, at 1.7 and 2.6 times the measured."}, "notes": ["BoltzTraP2 interpolated the bands from 264 irreducible k-points. The sums over the Fermi surface are at 300 K, without spin–orbit coupling. The plasma frequency is Drude's, unscreened. All electrons are taken to have one mean free path λ, which isn't calculated. Correlations that make electrons heavier are left out."], "structure": {"cell": {"a": 4.502, "c": 9.599}, "sites": [["La", "2g", 0, 0.5, 0.2439], ["Pd", "1a", 0, 0, 0], ["Pd", "1b", 0.5, 0.5, 0], ["Pd", "2g", 0, 0.5, 0.6176], ["Zn", "1c", 0.5, 0.5, 0.5], ["Zn", "2g", 0, 0.5, 0.8775], ["Ge", "1d", 0, 0, 0.5]], "relaxed_in": "r²SCAN", "starting_structure": "a calculated one from the Alexandria database"}, "values": {"plasma_frequency_eV": 3.82, "rms_fermi_velocity_1e5_m_per_s": 4.7, "resistivity_times_mean_free_path_1e-16_ohm_m2": 17.0, "lowest_plasma_frequency_eV": 2.76, "highest_plasma_frequency_eV": 4.25, "resistivity_times_mean_free_path_along_best_axis_1e-16_ohm_m2": 14.1, "resistivity_times_mean_free_path_along_worst_axis_1e-16_ohm_m2": 28.5}, "ground_state": {"method": "r²SCAN", "program": "dft", "energy_above_hull_meV_per_atom": 53, "magnetic_order": "none"}, "notes_on_the_results": {"notes": ["The plasma frequency is 4.25 eV in the ab plane and 2.76 along c, with a root mean square of 3.82. On their own k-mesh, these sums have 0.49 states per eV and atom at the Fermi level.", "The resistivity times λ is 14.1 × 10⁻¹⁶ Ω m² in the ab plane and 28.5 along c, with a harmonic mean of 17.0."]}, "run_times": {"this_property": ["r²SCAN single point with band energies (10 atoms, 216 k-points, bands at 50 k-points): 51 s on 4 vCPUs (Intel Xeon).", "r²SCAN single point with band energies, 4 runs (10 atoms, 216 k-points): from 17 s (bands at 126 k-points) to 39 s (bands at 320 k-points) on 16 vCPUs (AMD EPYC), summing to 1.9 min.", "BoltzTraP2, band interpolation and Boltzmann transport, 3 runs (10 atoms, 8 bands): from 3 s (50 irreducible k-points) to 4 s (264 irreducible k-points) on 4 vCPUs (Intel Xeon), summing to 11 s.", "Together these used 34 vCPU-minutes."]}}